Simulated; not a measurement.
{"formula": "Y8SbP3Te4", "space_group": "R-3m", "property": "plasma frequency and Fermi velocity", "method": {"name": "r²SCAN+rVV10", "program": "The DFT code and BoltzTraP2 26.3.1", "known_error": "In our tests on 28 metals, its plasma frequencies missed the measured ones by 13% in the median and were mostly too high, most of all in the magnets Fe and FeSn, at 1.7 and 2.6 times the measured."}, "notes": ["BoltzTraP2 interpolated the bands from 8672 irreducible k-points. The sums over the Fermi surface are at 300 K, without spin–orbit coupling. The plasma frequency is Drude's, unscreened. All electrons are taken to have one mean free path λ, which isn't calculated. Correlations that make electrons heavier are left out."], "values": {"plasma_frequency_eV": 3.26, "rms_fermi_velocity_1e5_m_per_s": 5.78, "resistivity_times_mean_free_path_1e-16_ohm_m2": 27.8, "lowest_plasma_frequency_eV": 2.41, "highest_plasma_frequency_eV": 3.61, "resistivity_times_mean_free_path_along_best_axis_1e-16_ohm_m2": 22.8, "resistivity_times_mean_free_path_along_worst_axis_1e-16_ohm_m2": 49.2}, "structure": {"cell": {"a": 8.361, "c": 21.121}, "sites": [["Y", "6c", 0, 0, 0.2633], ["Y", "18h", 0.1585, 0.8415, 0.594], ["Sb", "3a", 0, 0, 0], ["P", "9e", 0.5, 0, 0], ["Te", "3b", 0, 0, 0.5], ["Te", "9d", 0.5, 0, 0.5]], "relaxed_in": "r²SCAN+rVV10", "starting_structure": "a calculated one from the Alexandria database"}, "ground_state": {"method": "r²SCAN+rVV10", "program": "dft", "energy_above_hull_meV_per_atom": 29, "magnetic_order": "none"}, "notes_on_the_results": {"notes": ["The plasma frequency is 3.61 eV in the ab plane and 2.41 along c, with a root mean square of 3.26. On their own k-mesh, these sums have 0.32 states per eV and atom at the Fermi level.", "The resistivity times λ is 22.8 × 10⁻¹⁶ Ω m² in the ab plane and 49.2 along c, with a harmonic mean of 27.8."]}, "run_times": {"this_property": ["r²SCAN+rVV10 single point with band energies, 21 runs (16 atoms, 5×5×5 k-mesh): from 10 s (bands at 32 k-points) to 1.9 min (bands at 1,238 k-points) on 16 vCPUs, summing to 20 min.", "BoltzTraP2, band interpolation and Boltzmann transport, 6 runs (16 atoms, 6 bands): from 2 s (32 irreducible k-points) to 65 s (3,009 irreducible k-points) on 4 vCPUs (AMD EPYC), summing to 84 s.", "BoltzTraP2, band interpolation and Boltzmann transport (16 atoms, 6 bands, 8,672 irreducible k-points): 4.9 min on 32 vCPUs (Intel Xeon).", "Together these used 8.0 vCPU-hours."]}}